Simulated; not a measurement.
{"formula": "KLaMgBr6", "space_group": "P-31c", "property": "spin–orbit splittings at the band edges", "method": {"name": "r²SCAN with spin–orbit coupling", "program": "dft", "known_error": "In our tests on 11 semiconductors with no atom heavier than tellurium, r²SCAN's split-off energies were typically 5% under the measured ones (in Carrier and Wei, arXiv:cond-mat/0403409), while its gaps are usually too narrow, and its spin splittings have had only one test against measurement (Sakano et al., arXiv:1205.3005)."}, "notes": ["The bands, and so the gap, were made self-consistent with spin–orbit coupling, with no atom moved.", "The crystal has an inversion, which with time reversal keeps every level twofold, so no band's spins are split.", "The remaining notes are on the crystal's structure and ground state.", "The gap of a halide in r²SCAN+rVV10 is typically 25 to 35% too narrow, by our tests."], "structure": {"cell": {"a": 7.294, "c": 13.582}, "sites": [["K", "2b", 0, 0, 0], ["La", "2c", "1/3", "2/3", 0.25], ["Mg", "2d", "2/3", "1/3", 0.25], ["Br", "12i", 0.0272, 0.3798, 0.6331]], "relaxed_in": "r²SCAN+rVV10", "starting_structure": "a calculated one from the Alexandria database"}, "values": {"r²SCAN_gap_without_the_coupling_eV": 4.43, "r²SCAN_gap_with_the_coupling_eV": 4.25, "valence_top_at": "Γ", "conduction_bottom_at": "Γ", "valence_spin_splitting_meV": 0, "valence_spin_splitting_coefficient_α_eV_Å": 0, "conduction_spin_splitting_meV": 0, "conduction_spin_splitting_coefficient_α_eV_Å": 0}, "ground_state": {"method": "r²SCAN+rVV10", "program": "dft", "energy_above_hull_meV_per_atom": 68, "magnetic_order": "none"}, "notes_on_the_results": {"notes": ["Without the coupling, neither edge is a threefold level that lies clear of the other bands, so no split-off energy is given."]}, "run_times": {"this_property": ["r²SCAN single point, 2 runs (18 atoms): 16 s (75 k-points) and 22 s (32 k-points) on 4 vCPUs (Intel Xeon).", "r²SCAN single point with band energies, 3 runs (18 atoms, 32 k-points): from 5 s (bands at 29 k-points) to 9 s (bands at 23 k-points) on 16 vCPUs, summing to 19 s.", "r²SCAN+SOC single point with band energies (18 atoms, 32 k-points, with a search for the band edges over many further k-points): 18 s on 16 vCPUs (Intel Xeon).", "Together these used 12 vCPU-minutes."]}}